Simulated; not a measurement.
{"formula": "WO3", "space_group": "P4/ncc", "property": "infrared spectrum", "method": {"name": "r²SCAN, from the harmonic vibrations at Γ and the Born charges", "program": "dft", "known_error": "In our tests of r²SCAN on 200 measured infrared and Raman lines of 41 crystals, half of the frequencies were within 1.6% and nine in ten within 7%, soft ones worst, but no intensity was compared with a measurement."}, "notes": ["The lines are at their harmonic, transverse frequencies, and a negative one is imaginary. Stability away from Γ wasn't calculated. Only some are described one by one, mostly the strongest. Intensities are areas, averaged over directions and for a mole of the formula as it's written. A relative one has the largest as 100, and is null where symmetry forbids the line. Brackets give the direction of the field that is absorbed. Only the main shares of the kinetic energy are given. A line with no motion named may still stretch bonds.", "The values leave out spin–orbit coupling.", "The remaining notes are on the crystal's structure and ground state.", "The gap in r²SCAN is typically 20 to 30% too narrow, by our tests."], "caution": "Some of these results are doubtful; see the notes after them.", "structure": {"origin_choice": 2, "cell": {"a": 5.221, "c": 7.946}, "sites": [["W", "4c", 0.25, 0.25, 0.2141], ["O", "4c", 0.25, 0.25, 0.4952], ["O", "8f", 0.0442, 0.9558, 0.25]], "relaxed_in": "r²SCAN", "starting_structure": "a calculated one from the Materials Project"}, "values": {"infrared_active_lines": 9, "strongest_line_cm-1": null, "as_calculated_for_the_unstable_structure": {"strongest_line_cm-1": null, "its_intensity_km_per_mol": null, "total_intensity_km_per_mol": 11639, "highest_polar_longitudinal_frequency_cm-1": 1039, "lines": [{"frequency_cm-1": -128, "symmetry": "Eu (⊥ c)", "relative_intensity": 100, "raman_active": false, "kinetic_energy": "O 71%, W 29%", "motion": "stretches W–O"}, {"frequency_cm-1": -106, "symmetry": "Eg", "relative_intensity": null, "raman_active": true, "kinetic_energy": "O 51%, W 49%"}, {"frequency_cm-1": 242, "symmetry": "Eu (⊥ c)", "relative_intensity": 3, "raman_active": false, "kinetic_energy": "O 84%, W 16%"}, {"frequency_cm-1": 320, "symmetry": "Eu (⊥ c)", "relative_intensity": 8, "raman_active": false, "kinetic_energy": "O 64%, W 36%"}, {"frequency_cm-1": 342, "symmetry": "A2u (∥ c)", "relative_intensity": 5, "raman_active": false, "kinetic_energy": "O 85%, W 15%"}, {"frequency_cm-1": 351, "symmetry": "Eu (⊥ c)", "relative_intensity": 3, "raman_active": false, "kinetic_energy": "O 65%, W 35%"}, {"frequency_cm-1": 590, "symmetry": "Eu (⊥ c)", "relative_intensity": 72, "raman_active": false, "kinetic_energy": "O 100%", "motion": "stretches W–O"}, {"frequency_cm-1": 831, "symmetry": "A2u (∥ c)", "relative_intensity": 27, "raman_active": false, "kinetic_energy": "O 95%", "motion": "stretches W–O"}, {"frequency_cm-1": 1077, "symmetry": "A2g", "relative_intensity": null, "raman_active": false, "kinetic_energy": "O 99%", "motion": "stretches W–O"}], "all_absorbing_lines_cm-1": [-128, 242, 299, 320, 342, 351, 590, 831, 1037], "their_relative_intensities": [100, 3, 0, 8, 5, 3, 72, 27, 0]}}, "ground_state": {"method": "r²SCAN", "program": "dft", "energy_above_hull_meV_per_atom": 5, "magnetic_order": "none"}, "notes_on_the_results": {"notes": ["By symmetry, the optical modes are 3A1g + 2B1g + B2g + 7Eg, seen in Raman spectra alone; 3A2u + 6Eu, seen in infrared spectra alone; and 3A1u + 4A2g + 2B1u + B2u, seen in neither.", "The mode at 128i cm⁻¹ would give the strongest line if its frequency were real. No line or strength counts as a value, since the structure is unstable.", "The Born charges, as means over directions and each element's atoms, are 9.46 for W and −3.15 for O.", "An imaginary frequency means that in r²SCAN the crystal would distort along that vibration. Moving the atoms along the vibration at 128i cm⁻¹ would lower the space group to Aea2 or Pna2_1, or further, depending on how its components are combined.", "The remaining notes are on the crystal's structure and ground state.", "The crystal lies 5 meV per atom above another structure of this formula, a measured one (COD 2106293) in space group P-1."]}, "run_times": {"this_property": ["r²SCAN DFPT Γ-point phonons, permittivity and Born charges with their ground state (16 atoms, 64 k-points, 240-point k-mesh for the field's response in a reduced basis): 5.3 min on 16 vCPUs (Intel Xeon)."]}}